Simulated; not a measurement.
{"formula": "Ba2IrZnN", "space_group": "P4/mmm", "property": "relaxed structure and formation energy", "method": {"name": "r²SCAN+rVV10", "program": "dft"}, "notes": ["A learned potential took the relaxation's first steps, and DFT finished it. No distortion of lower symmetry was looked for, except any that an order of spins or orbitals brings, so the crystal may be unstable against one.", "The values with spin–orbit coupling rest on a further run, with no atom moved. All the others leave it out.", "The hull is built from a list of measured and predicted phases of these elements, in the same method. Most of those were relaxed by a learned potential and then loosely by DFT, which in a few left the potential's cell as it was.", "In our tests the cohesive energies of 22 transition metals missed by 0.4 eV per atom on average, and a compound carries its elements' errors in proportion.", "The states at the Fermi level are averaged over about 0.1 eV.", "The formation energy is relative to bcc Ba, fcc Ir, hcp Zn and N₂ molecules.", "Our list of phases has no other structure of this formula, so none was compared."], "values": {"formation_energy_eV_per_atom": -0.5, "energy_above_hull_meV_per_atom": 47, "cohesive_energy_eV_per_atom": 4.21, "band_gap_eV": 0.0, "states_at_fermi_level_per_eV_per_atom": 0.44, "unenhanced_sommerfeld_coefficient_mJ_per_K2_per_mol_of_atoms": 1.04, "density_g_per_cm3": 7.28, "volume_Å3_per_atom": 24.92, "magnetic_order": "none", "formation_energy_with_spin_orbit_eV_per_atom": -0.494, "band_gap_with_spin_orbit_eV": 0.0, "states_at_fermi_level_with_spin_orbit_per_eV_per_atom": 0.45, "dimensions_of_bonding": 3, "is_polar": false, "nearest_neighbours_Å": {"Ir–N": 1.88, "Ba–N": 2.88, "Ba–Zn": 3.44}, "neighbours": {"Ba": "2 N at 2.88 Å (180° apart), 4 Ir at 3.44 Å and 4 Zn at 3.44 Å", "Ir": "2 N at 1.88 Å (180° apart) and 8 Ba at 3.44 Å", "Zn": "8 Ba at 3.44 Å", "N": "2 Ir at 1.88 Å (180° apart) and 4 Ba at 2.88 Å [NIr₂Ba₄ octahedron]"}, "shortest_distances_of_other_pairs_Å": {"Ba–Ba": 3.77, "Ir–Ir": 3.77, "Zn–Zn": 3.77}, "lowest_mixture_of_other_formulas": [{"formula": "BaIrZn3", "space_group": "Imma", "share_of_atoms": 0.333, "formation_energy_eV_per_atom": -0.371, "structure_is_from": "OQMD"}, {"formula": "BaIrN", "space_group": "P4/mmm", "share_of_atoms": 0.307, "formation_energy_eV_per_atom": -0.712, "structure_is_from": "our own calculations"}, {"formula": "Ba2N", "space_group": "R-3m", "share_of_atoms": 0.293, "formation_energy_eV_per_atom": -0.637, "structure_is_from": "the Materials Project"}, {"formula": "Ba8Ir7", "space_group": "P-6m2", "share_of_atoms": 0.067, "formation_energy_eV_per_atom": -0.282, "structure_is_from": "our own calculations"}], "energy_above_that_mixture_meV_per_atom": 47}, "structure": {"cell": {"a": 5.751, "c": 3.768}, "sites": [["Ba", "2e", 0, 0.5, 0.5], ["Ir", "1a", 0, 0, 0], ["Zn", "1c", 0.5, 0.5, 0], ["N", "1b", 0, 0, 0.5]], "relaxed_in": "r²SCAN+rVV10", "before_relaxation": {"source": "a calculated one from the Alexandria database", "space_group": "P4/mmm", "cell": {"a": 5.852, "c": 3.812}, "sites": [["Ba", "2e", 0, 0.5, 0.5], ["Ir", "1a", 0, 0, 0], ["Zn", "1c", 0.5, 0.5, 0], ["N", "1b", 0, 0, 0.5]]}}, "notes_on_the_results": {"notes": ["No lower state came from starting with parallel or opposed spins."], "on_the_method": {"known_error": "On compounds with a large volume per atom in our tests, it missed measured formation enthalpies by 0.06 eV per atom and volumes by 1.7% on average. Its competing phases and elements may have used any of our builds. Put on one zero, their energies agreed within 0.13 meV per atom in nine of ten, but about one magnetic run in fifty ended in another state."}}, "run_times": {"relaxation_and_ground_state": ["The learned potential PET-MAD, first guess at the structure, which DFT may not use (5 atoms): 13 s on 4 vCPUs (AMD EPYC).", "r²SCAN+rVV10 single point, 12 runs: from 8 s (5 atoms, 252 k-points, light settings) to 17 s (10 atoms, 150 k-points, spin-polarised, light settings) on 4 vCPUs (AMD EPYC), summing to 2.4 min.", "r²SCAN+rVV10 single point (10 atoms, 160 k-points, spin-polarised, light settings): 9 s on 16 vCPUs (AMD EPYC).", "r²SCAN+rVV10 relaxation (5 atoms, 300 k-points, 5 steps): 15 s on 4 vCPUs (AMD EPYC).", "r²SCAN+rVV10 single point with band energies (5 atoms, 350 k-points, bands at 165 k-points): 13 s on 4 vCPUs (AMD EPYC).", "r²SCAN+rVV10 single point with density of states (5 atoms, 200 k-points, 1,600-point k-mesh for the density of states): 11 s on 4 vCPUs (AMD EPYC).", "r²SCAN+rVV10+SOC single point with density of states (5 atoms, 200 k-points, 1,600-point k-mesh for the density of states): 13 s on 16 vCPUs (AMD EPYC).", "Together these used 19 vCPU-minutes."]}}